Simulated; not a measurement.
{"formula": "IrAg2Zn3", "space_group": "Cmmm", "property": "vacancy", "of": {"defect": "Ir vacancy", "charge": 0}, "method": {"name": "r²SCAN supercell, relaxed in a fixed cell", "program": "dft", "known_error": "In 25 pure metals the vacancy's energy was 0.3 eV from the measured one on average and up to 1.1 eV off; no alloy or metallic compound was checked, and of magnetic compounds only two oxides, whose O vacancies were 0.3 and 0.9 eV too high."}, "notes": ["It is in a supercell of 72 atoms that repeats every 11.2 Å.", "In the compound the chemical potential of Ir is at most its element's, and wherever it is lower, the vacancy costs less by as much.", "The values leave out spin–orbit coupling."], "values": {"formation_energy_with_its_atom_put_in_its_element_eV": 0.91, "the_same_with_no_atom_moved_eV": 1.2, "element_as": "fcc Ir (space group Fm-3m)", "change_of_net_moment_muB": 0.0}, "structure": {"cell": {"a": 4.087, "b": 12.273, "c": 7.109}, "sites": [["Ir", "4i", 0, 0.3359, 0], ["Ag", "2a", 0, 0, 0], ["Ag", "2d", 0, 0, 0.5], ["Ag", "4j", 0, 0.3357, 0.5], ["Zn", "4l", 0, 0.5, 0.2364], ["Zn", "8n", 0, 0.1722, 0.2323]], "relaxed_in": "r²SCAN", "starting_structure": "a calculated one from the Alexandria database"}, "ground_state": {"method": "r²SCAN", "program": "dft", "energy_above_hull_meV_per_atom": 72, "magnetic_order": "none"}, "notes_on_the_results": {"notes": ["Relaxing moves the nearest atoms: 8 Zn by 0.02 to 0.31 Å inwards; 2 Ag by 0.01 Å outwards; 2 Ir by 0.07 Å outwards. The only distance that shortens by 0.4 Å or more, to under 3.6 Å, is Zn–Zn, from 3.30 to 2.84 Å.", "A learned potential (PET-OMat) gave DFT its first guess, and found no other low minimum by pushing the atoms around this vacancy. From the undistorted crystal, DFT reached the same energy."]}, "run_times": {"this_property": ["The learned potential PET-OMat, relaxations of a supercell with a vacancy (71 atoms, 1 defect position): 32 s on 16 vCPUs (Intel Xeon).", "r²SCAN relaxation in a fixed cell, 3 runs (16 k-points): from 51 s (71 atoms, 4 steps) to 1.9 min (72 atoms, 4 steps) on 16 vCPUs, summing to 3.7 min.", "r²SCAN single point, 7 runs: from 15 s (12 atoms, 750 k-points) to 4.5 min (71 atoms, 5×5×5 k-mesh) on 16 vCPUs, summing to 9.6 min.", "r²SCAN single point (12 atoms, 96 k-points): 8 s on 4 vCPUs (Intel Xeon).", "Together these used 3.7 vCPU-hours.", "Its runs, timed or not, include those on the perfect crystal, but not any shared ones behind its element's energy."]}}